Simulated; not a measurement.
{"formula": "C9H8O", "space_group": "P2_1/c", "property": "orbital make-up of the electronic states", "method": {"name": "r²SCAN+rVV10, with Löwdin's projections of the states", "program": "our DFT code", "known_error": "In our tests on 61 crystals, our DFT code and VASP agreed within 0.05 eV on a centre and 1 point on a share nine times in ten, but another choice of orbitals often changes a share by 10 to 60% of itself, and typically moves a centre by 0.1 eV, or by 0.3 for an early metal's d and 0.7 for a metal's p."}, "notes": ["Our DFT code projects the states on free atoms' orbitals, made orthogonal by Löwdin's method, and our own script averages over energy, so counts and shares are approximate.", "A shell's centre is the mean energy of the middle 80% of its filled states, over all its element's atoms, and its marks are the means around their 10% and 90% points. Its count includes its share of the bonds, so a formally empty shell has one too.", "What a shell has below the lowest energy that is counted, as in the 2s bands of N, O and F, is left out, so its count can be short.", "Energies are from the valence-band top, and states are counted down to −12 eV. A shell may have gaps between its marks, so its centre is a mean and needn't be a level. Weight in a distant band can pull a mark far out, and the centre too.", "The shares of the highest filled and the lowest empty state are means over any states that are degenerate with them. Those within 0.3 eV can differ, since a flatter band nearby can outweigh that state.", "The rest of the states lies in shells that aren't named, such as most elements' outer s, or in no orbital, as between the atoms.", "The remaining notes are on the crystal's structure and ground state.", "In a crystal of molecules, the gap in r²SCAN+rVV10 was typically 35 to 45% narrower than by G₀W₀ in our tests."], "values": {"filled_shells": {"C 2p": {"electrons_per_atom": 2.8, "centre_eV": -4.52, "lower_mark_eV": -9.2, "upper_mark_eV": -0.8}, "H 1s": {"electrons_per_atom": 0.7, "centre_eV": -5.52, "lower_mark_eV": -9.5, "upper_mark_eV": -2.4}, "O 2p": {"electrons_per_atom": 4.6, "centre_eV": -3.0, "lower_mark_eV": -6.2, "upper_mark_eV": -0.1}}, "shares_within_0.3_eV_of_the_valence_band_top_percent": {"C 2p": 47, "O 2p": 44, "H 1s": 7, "the rest": 2}, "shares_within_0.3_eV_of_the_conduction_band_bottom_percent": {"C 2p": 81, "O 2p": 16, "the rest": 3}, "shares_of_the_highest_filled_state_percent": {"C 2p": 60, "O 2p": 33, "H 1s": 5, "the rest": 2}, "shares_of_the_lowest_empty_state_percent": {"C 2p": 80, "O 2p": 17, "the rest": 2}}, "structure": {"cell": {"a": 5.85, "b": 12.489, "c": 9.103, "beta": 93.34}, "sites": [["C", "4e", 0.0432, 0.1268, 0.4379], ["C", "4e", 0.076, 0.6055, 0.3629], ["C", "4e", 0.0967, 0.1374, 0.5946], ["C", "4e", 0.1422, 0.076, 0.1926], ["C", "4e", 0.1749, 0.657, 0.1198], ["C", "4e", 0.2009, 0.0864, 0.3415], ["C", "4e", 0.2339, 0.6465, 0.2689], ["C", "4e", 0.3032, 0.1261, 0.6671], ["C", "4e", 0.3231, 0.1388, 0.825], ["H", "4e", 0.047, 0.6572, 0.8396], ["H", "4e", 0.1255, 0.5975, 0.4788], ["H", "4e", 0.1594, 0.1555, 0.8763], ["H", "4e", 0.2669, 0.0446, 0.1202], ["H", "4e", 0.2958, 0.6915, 0.0472], ["H", "4e", 0.3702, 0.0624, 0.3837], ["H", "4e", 0.4022, 0.6701, 0.3136], ["H", "4e", 0.4588, 0.1086, 0.6122], ["O", "4e", 0.4977, 0.6328, 0.5991]], "relaxed_in": "r²SCAN+rVV10", "starting_structure": "a measured one from the Crystallography Open Database"}, "ground_state": {"method": "r²SCAN+rVV10", "program": "our DFT code", "energy_above_hull_meV_per_atom": 209, "magnetic_order": "none"}, "notes_on_the_results": {"notes": ["The remaining notes are on the crystal's structure and ground state.", "Its volume ends 7% smaller than in the measured structure from which it began. The calculation leaves out thermal and zero-point expansion."]}, "run_times": {"this_property": ["Our DFT code, r²SCAN+rVV10 single point with density of states (72 atoms, 45 k-points, 300-point k-mesh for the density of states): 72 s on 16 vCPUs (AMD EPYC)."]}}